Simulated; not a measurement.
{"formula": "Mg3MnO4", "space_group": "I4/mmm", "property": "orbital make-up of the electronic states", "method": {"name": "r²SCAN+U (U = 1.7 eV on Mn), with Löwdin's projections of the states", "program": "our DFT code", "known_error": "In our tests on eleven compounds of Cr to Ni, VASP's U, which acts on other orbitals than our DFT code's, gave the d states 1 to 9 points more of the valence edge, in one made the lowest empty state another band's, and moved the d states' centre up by up to 0.4 eV and the anion's p down by up to 0.6 in the five where those were compared, while another choice of orbitals often changes a share by 10 to 60% of itself."}, "notes": ["Our DFT code projects the states on free atoms' orbitals, made orthogonal by Löwdin's method, and our own script averages over energy, so counts and shares are approximate.", "A shell's centre is the mean energy of the middle 80% of its filled states, over all its element's atoms, and its marks are the means around their 10% and 90% points. Its count includes its share of the bonds, so a formally empty shell has one too.", "What a shell has below the lowest energy that is counted, as in the 2s bands of N, O and F, is left out, so its count can be short.", "Energies are from the valence-band top, and states are counted down to −12 eV. A shell may have gaps between its marks, so its centre is a mean and needn't be a level. Weight in a distant band can pull a mark far out, and the centre too.", "The U lowers the filled states of the shell that it acts on and raises the empty ones, so these figures depend on its size.", "The shares of the highest filled and the lowest empty state are means over any states that are degenerate with them. Those within 0.3 eV can differ, since a flatter band nearby can outweigh that state.", "The remaining notes are on the crystal's structure and ground state.", "In our tests on oxides of divalent Mn or Ni, the gap in r²SCAN with a U was mostly too narrow, by up to 1.8 eV.", "r²SCAN+U can choose the wrong magnetic order, or give one to a crystal that really has none."], "caution": "Some of these results are doubtful; see the notes after them.", "structure": {"cell": {"a": 4.278, "c": 8.567}, "sites": [["Mg", "2a", 0, 0, 0], ["Mg", "4d", 0, 0.5, 0.25], ["Mn", "2b", 0, 0, 0.5], ["O", "4c", 0, 0.5, 0], ["O", "4e", 0, 0, 0.2408]], "relaxed_in": "r²SCAN+U (U = 1.7 eV on Mn)", "starting_structure": "a calculated one from the Materials Project"}, "values": {"filled_shells": {"Mn 3d": {"electrons_per_atom": 5.2, "centre_eV": -2.6, "lower_mark_eV": -5.5, "upper_mark_eV": -0.3}, "O 2p": {"electrons_per_atom": 5.5, "centre_eV": -4.05, "lower_mark_eV": -5.9, "upper_mark_eV": -2.3}}, "shares_within_0.3_eV_of_the_valence_band_top_percent": {"Mn 3d": 58, "O 2p": 38, "the rest": 4}, "shares_within_0.3_eV_of_the_conduction_band_bottom_percent": {"O 2p": 3, "the rest": 96}, "shares_of_the_highest_filled_state_percent": {"Mn 3d": 54, "O 2p": 42, "the rest": 3}, "shares_of_the_lowest_empty_state_percent": {"the rest": 100}}, "ground_state": {"method": "r²SCAN+U", "program": "our DFT code", "energy_above_hull_meV_per_atom": 24, "magnetic_order": "antiferromagnetic"}, "notes_on_the_results": {"notes": ["The rest of the states lies in shells that aren't named, such as most elements' outer s, or in no orbital, as between the atoms. At the conduction-band bottom it is so large that the named shells are a poor description. Most metals' empty p shells aren't projected on, so their neighbours' counts and shares take in part of that weight."]}, "run_times": {"this_property": ["Our DFT code, r²SCAN+U single point with density of states (16 atoms, 100 k-points, 1,089-point k-mesh for the density of states, spin-polarised): 30 s on 16 vCPUs (AMD EPYC)."]}}